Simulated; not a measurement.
{"formula": "YScO3", "space_group": "Ibca", "property": "point defect", "of": {"defect": "Ni on Sc's site", "site": ["Sc", "8b", 0.25, 0.25, 0.25]}, "method": {"name": "r²SCAN supercell at one k-point, searched from several starting structures in PBEsol, corrected for its size, and set against HSE06's band edges", "program": "VASP 6.6.1, with our DFT code for the band edges and the permittivity, and pydefect 0.10.1 for the correction", "known_error": "Twenty-nine levels of Ti to Cu, nearly all in tetrahedral semiconductors, were 0.2 eV from measured ones on average, but both in gaps of over 3.5 eV were 0.8 too high; formation energies were 0.5 eV off for Schottky and Frenkel pairs, nearly all in halides, and a like calculation of neutral oxygen vacancies was 0.8 eV off."}, "notes": ["Only the nearest neighbours are listed, so longer bonds may be left out. An element's sites are numbered in the order in which the structure lists them.", "The remaining notes are on the crystal's structure and ground state.", "The gap in r²SCAN is typically 20 to 30% too narrow, by our tests."], "caution": "Some of these results are doubtful; see the notes after them.", "values": {"stable_charges": null, "transition_levels": null, "formation_energy_with_fermi_level_at_valence_band_top_eV": null, "formation_energy_with_fermi_level_in_mid_gap_eV": null}, "structure": {"cell": {"a": 10.187, "b": 10.213, "c": 10.293}, "sites": [["Y", "8d", 0.25, 0.0322, 0], ["Y", "8e", 0, 0.25, 0.0361], ["Sc", "8b", 0.25, 0.25, 0.25], ["Sc", "8c", 0.4626, 0, 0.25], ["O", "16f", 0.1098, 0.1505, 0.8744], ["O", "16f", 0.1163, 0.1082, 0.1616], ["O", "16f", 0.1577, 0.1224, 0.6182]], "relaxed_in": "r²SCAN", "starting_structure": "an ordered model of a disordered alloy, made by putting other elements into a structure from the Materials Project or the Crystallography Open Database and relaxing it with the learned potential PET-OMat"}, "ground_state": {"method": "r²SCAN", "program": "our DFT code", "energy_above_hull_meV_per_atom": 38, "magnetic_order": "none"}, "notes_on_the_results": {"notes": ["Charges from +3 to −3 were calculated, in a supercell of 80 atoms whose images lie 10.2 Å apart. There, at one mean-value k-point, away from Γ, VASP relaxed 111 defect structures with PBEsol, and then, with r²SCAN, the best at each charge that the defect held. A relaxation stops, often at its first step in the second functional, once it is predicted to gain under 4 meV more in the first or 8 meV in the second, and that gain is counted. One that runs out of steps may have up to 50 meV left. The size correction (after Kumagai and Oba) uses a static permittivity of 14.6 to 17.7 by axis. Each of two sites of Sc had its own search through the charges. The numbers here are for the site Sc1, on which the defect costs least in PBEsol at a charge of −1.", "The band edges are HSE06's, by our DFT code, 5.6 eV apart. Aligned by the mean electrostatic potential, HSE06's valence-band top lies 0.72 eV below r²SCAN's, and its conduction-band bottom 0.36 eV above r²SCAN's, whose gap is 4.54 eV with the supercell's settings. Unless it is said below, a deep level stays put while those edges move, so its depth changes by that edge's shift.", "The defect's levels aren't settled, since at a charge of −2 a run didn't finish or didn't settle.", "The study goes on without counting those runs of the defect, so none of the numbers below is settled. As the Fermi level rises through the gap, the defect's charge goes from +3 to +1, then 0, then −1, then −3. (+3/+1) isn't settled: at a charge of +2, its electron might trap itself in so polar a crystal, and no distortion that would trap it was calculated. Whatever that state's energy, the charges +3 and +1 cross 0.18 eV above the valence-band top and 5.44 eV below the conduction-band bottom. The charge of +1 may not be stable at all, since the state at a charge of +2 may lie lower. (+1/0) lies 1.44 eV above the valence-band top and 4.18 eV below the conduction-band bottom. (0/−1) lies 1.82 eV above the valence-band top and 3.80 eV below the conduction-band bottom. (−1/−3) lies 4.75 eV above the valence-band top and 0.86 eV below the conduction-band bottom. It takes more than one electron at once, but there the charge −2 lies 0.09 eV higher, so near that a negative U isn't shown.", "At a charge of −1, with two unpaired electrons and 86% of the atoms' spin on one Ni, it has 6 O at 2.10 to 2.27 Å, where Sc had 6 O at 2.10 to 2.19 Å. At a charge of 0, with one unpaired electron and 75% of the atoms' spin on one Ni, it has 6 O at 1.94 to 2.33 Å, where Sc had 6 O at 2.10 to 2.19 Å. At a charge of +1, it has 6 O at 1.93 to 1.99 Å, where Sc had 6 O at 2.10 to 2.19 Å. At a charge of −3, it has 2 O at 1.85 to 1.88 Å, where Sc had 6 O at 2.10 to 2.19 Å (of which 4 O are now 2.83 to 3.60 Å away), and lies 1.2 Å off the site. At a charge of +3, it has 6 O at 1.86 to 1.95 Å, where Sc had 6 O at 2.10 to 2.19 Å, and lies 0.3 Å off the site, and one O atom has moved 0.9 Å towards the defect's site, and two O have formed a bond of 1.50 Å.", "Formation energy, not settled: 0.47 eV with the Fermi level in mid-gap (−0.33 eV at the valence-band top and −4.06 eV at the conduction-band bottom), under the conditions of growth that favour the defect most, with chemical potentials, counted from the elements at 0 K, of −1.17 eV for Ni and −7.89 eV for Sc, in equilibrium with solid Sc₂O₃ from the Materials Project, solid Y₃ScO₆ (structure by analogy) and solid YNiO₃ from the Materials Project. Where the energy is below zero, the defect would form until it had moved the Fermi level. These energies put the crystal 38 meV per atom above its competing phases of other formulas, so it is taken as level with them, which narrows the chemical potentials' range or fixes them.", "At a charge of 0 the defect can capture an electron from the conduction-band bottom, which frees 3.80 eV. Its luminescence isn't settled, since its levels aren't, so these numbers are only for information. The atoms then move, by 1.9 amu^½ Å in mass-weighted distance, and give 1.14 eV to phonons, so the emission peaks at 2.66 eV. Of that relaxation, 0.33 eV is the correction for the cell's size, mostly for the ions' polarisation beyond it. The motion and its forces are only those within the cell. By the forces that set off that motion, the phonons' mean energy is 63 meV, and so the Huang–Rhys factor is 18. That makes the band 0.63 eV wide at half its height in the cold, and 0.69 eV at 300 K. The two states' parabolas cross 1.6 eV up, which is the classical barrier to capture without light. Any error in HSE06's gap passes into these energies.", "At a charge of −2 at least one starting structure didn't settle, or rearranged the whole cell, and is left out. Where Ni has a partly filled d or f shell, its levels are less sure, since r²SCAN misplaces such a shell. At a charge of +3 a state with two unpaired electrons lay lowest in PBEsol, but had some of its charge in a band. So the one that was kept, with no unpaired electrons, may be an excited state, and that charge more stable than it seems.", "The levels on the other site are only for information, and are from r²SCAN's energies, counted from HSE06's valence-band top. On Sc2 it costs 0.26 eV more in mid-gap, and has (+3/+1) at 0.67 eV; (+1/0) at 1.26 eV; (0/−1) at 1.77 eV; (−1/−2) at 4.07 eV; (−2/−3) at 4.75 eV.", "These further numbers aren't settled. A state at a charge of +2 isn't counted, since some of the charge is in a band. If it is counted, then by r²SCAN's own states, at +3, +2, +1, 0, −1, −2 and −3, the metastable (+3/+2) lies 0.58 eV above the valence-band top. A carrier in a wide orbital is counted from its band edge there, and moves with it from r²SCAN to HSE06. The energy of so spread a hole depends on the cell. At its one k-point, the perfect crystal's highest filled level lies 0.07 eV below the valence-band top.", "The remaining notes are on the crystal's structure and ground state.", "Another structure of this formula, one from the Materials Project in space group Pnma, lies 23 meV per atom below the crystal."]}, "run_times": {"this_property": ["Our DFT code, r²SCAN single point (40 atoms, 3×3×3 k-mesh): 17 s on 4 vCPUs (AMD EPYC).", "Our DFT code, HSE06 single point with band energies (40 atoms, 16 k-points, bands at 5 k-points): 5.4 min on 16 vCPUs (Intel Xeon).", "Our DFT code, r²SCAN single point with band energies (40 atoms, 32 k-points, bands at 4 k-points): 28 s on 4 vCPUs (Intel Xeon 6975P-C).", "Our DFT code, r²SCAN DFPT Γ-point phonons, permittivity and Born charges with their ground state (40 atoms, 3×3×3 k-mesh, further k-points of its own for the field's response): 7 s on one H100 GPU.", "pydefect, finite-size charge corrections, 125 runs: 2 to 4 s each on 4 vCPUs, summing to 5.5 min.", "Its runs, timed or not, include those on the perfect crystal, and any on an element, but not those behind its hull of competing phases."]}}